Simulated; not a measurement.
{"formula": "MgPt5Ga", "space_group": "P4/mmm", "property": "plasma frequency and Fermi velocity", "method": {"name": "r²SCAN", "program": "The DFT code and BoltzTraP2 26.3.1", "known_error": "In our tests on 28 metals, its plasma frequencies missed the measured ones by 13% in the median and were mostly too high, most of all in the magnets Fe and FeSn, at 1.7 and 2.6 times the measured."}, "notes": ["BoltzTraP2 interpolated the bands from 1105 irreducible k-points. The sums over the Fermi surface are at 300 K, without spin–orbit coupling. The plasma frequency is Drude's, unscreened. All electrons are taken to have one mean free path λ, which isn't calculated. Correlations that make electrons heavier are left out."], "values": {"plasma_frequency_eV": 5.63, "rms_fermi_velocity_1e5_m_per_s": 4.96, "resistivity_times_mean_free_path_1e-16_ohm_m2": 9.08, "lowest_plasma_frequency_eV": 5.61, "highest_plasma_frequency_eV": 5.66, "resistivity_times_mean_free_path_along_best_axis_1e-16_ohm_m2": 8.5, "resistivity_times_mean_free_path_along_worst_axis_1e-16_ohm_m2": 9.39}, "structure": {"cell": {"a": 3.921, "c": 7.239}, "sites": [["Mg", "1a", 0, 0, 0], ["Pt", "1c", 0.5, 0.5, 0], ["Pt", "4i", 0, 0.5, 0.2757], ["Ga", "1d", 0.5, 0.5, 0.5]], "relaxed_in": "r²SCAN", "starting_structure": "a calculated one from the Alexandria database"}, "ground_state": {"method": "r²SCAN", "program": "dft", "energy_above_hull_meV_per_atom": 82, "magnetic_order": "none"}, "notes_on_the_results": {"notes": ["The plasma frequency is 5.61 eV in the ab plane and 5.66 along c, with a root mean square of 5.63. On their own k-mesh, these sums have 0.78 states per eV and atom at the Fermi level.", "The resistivity times λ is 9.39 × 10⁻¹⁶ Ω m² in the ab plane and 8.50 along c, with a harmonic mean of 9.08."]}, "run_times": {"this_property": ["r²SCAN single point with band energies, 2 runs (7 atoms, 384 k-points): 10 s (bands at 75 k-points) and 19 s (bands at 175 k-points) on 4 vCPUs.", "r²SCAN single point with band energies, 5 runs (7 atoms, 384 k-points): from 6 s to 23 s (both of those: bands at 320 k-points) on 16 vCPUs, summing to 53 s.", "BoltzTraP2, band interpolation and Boltzmann transport, 4 runs (7 atoms, 8 bands): from 9 s (75 irreducible k-points) to 21 s (1,105 irreducible k-points) on 4 vCPUs (AMD EPYC), summing to 54 s.", "Together these used 20 vCPU-minutes."]}}